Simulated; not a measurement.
{"formula": "C36H34CoN2O6", "space_group": "P-1", "property": "band gap and magnetic moments under pressure", "method": {"name": "r²SCAN+rVV10, from cells of slightly less and more volume with the shape and atoms relaxed, at 0 K", "program": "dft", "known_error": "In our tests of r²SCAN on nine mostly stiff crystals without moments, the gap's dE/d ln V was on average 1.0 eV from the measured one and its dE/dP 7 meV per GPa, though a soft crystal's error per GPa can be many times that, and those tests say nothing of a magnet's slopes."}, "notes": ["Its molecules, chains or layers are only weakly bound to one another, so the modulus, and any slope per GPa, is rough.", "The remaining notes are on the crystal's structure and ground state.", "Without a U, the gap in r²SCAN+rVV10 of a compound with moments on an open d shell can be several times too narrow.", "r²SCAN+rVV10 can choose the wrong magnetic order, or give one to a crystal that really has none."], "caution": "Some of these results are doubtful; see the notes after them.", "values": {"gap_slope_with_pressure_meV_per_GPa": -18.1, "gap_slope_with_log_volume_eV": 0.23, "least_direct_gap_slope_with_log_volume_eV": 0.12, "log_moment_slope_with_log_volume": null, "hydrostatic_bulk_modulus_GPa": 12.7}, "structure": {"cell": {"a": 6.096, "b": 7.255, "c": 17.201, "alpha": 97.83, "beta": 96.34, "gamma": 95.22}, "sites": [["N", "2i", 0.3936, 0.399, 0.913], ["H", "2i", 0.0253, 0.9052, 0.2561], ["H", "2i", 0.0216, 0.7029, 0.5193], ["H", "2i", 0.0323, 0.3482, 0.2359], ["H", "2i", 0.1492, 0.5662, 0.9471], ["H", "2i", 0.1988, 0.5611, 0.8472], ["H", "2i", 0.1849, 0.7248, 0.6778], ["H", "2i", 0.2276, 0.5406, 0.3586], ["H", "2i", 0.2816, 0.3159, 0.7195], ["H", "2i", 0.2795, 0.4837, 0.0865], ["H", "2i", 0.3322, 0.0269, 0.3629], ["H", "2i", 0.3247, 0.9252, 0.4955], ["H", "2i", 0.3225, 0.7321, 0.1067], ["H", "2i", 0.3258, 0.3331, 0.4639], ["H", "2i", 0.3939, 0.6894, 0.9231], ["H", "2i", 0.4026, 0.1333, 0.9393], ["H", "2i", 0.3782, 0.9107, 0.8019], ["H", "2i", 0.4119, 0.5946, 0.1803], ["Co", "1a", 0, 0, 0], ["C", "2i", 0.0247, 0.8612, 0.3139], ["C", "2i", 0.0195, 0.7487, 0.4619], ["C", "2i", 0.1479, 0.2641, 0.6724], ["C", "2i", 0.1551, 0.3221, 0.5979], ["C", "2i", 0.1962, 0.9306, 0.3741], ["C", "2i", 0.1962, 0.1147, 0.1319], ["C", "2i", 0.1922, 0.8734, 0.448], ["C", "2i", 0.2027, 0.3316, 0.2562], ["C", "2i", 0.2768, 0.5634, 0.9077], ["C", "2i", 0.3132, 0.207, 0.2096], ["C", "2i", 0.302, 0.2511, 0.9397], ["C", "2i", 0.3119, 0.4388, 0.3244], ["C", "2i", 0.3436, 0.4487, 0.5833], ["C", "2i", 0.3567, 0.7083, 0.6969], ["C", "2i", 0.3927, 0.6036, 0.117], ["C", "2i", 0.4118, 0.44, 0.5103], ["C", "2i", 0.4644, 0.5769, 0.652], ["C", "2i", 0.4659, 0.815, 0.7658], ["O", "2i", 0.0093, 0.8719, 0.8843], ["O", "2i", 0.1159, 0.2449, 0.9641], ["O", "2i", 0.3013, 0.031, 0.0805]], "relaxed_in": "r²SCAN+rVV10", "starting_structure": "a measured one from the Crystallography Open Database"}, "ground_state": {"method": "r²SCAN+rVV10", "program": "dft", "energy_above_hull_meV_per_atom": 167, "band_gap_eV": 1.43, "magnetic_order": "ferromagnetic", "kind_of_order_is_decided_in_this_method": false}, "notes_on_the_results": {"notes": ["With 2% less and more volume (steps of 0.02 in ln V), and the shape and atoms relaxed, in the same magnetic order, the pressure changes by +0.28 and −0.23 GPa, which is a bulk modulus of 12.7 GPa. Each 1% of volume changes a by 0.40%, b by 0.38% and c by 0.32%, and the angles too.", "The r²SCAN+rVV10 gap changes by −4 meV when squeezed and by +5 meV when stretched, so dE/d ln V is 0.23 eV and dE/dP is −18.1 meV per GPa.", "The least direct gap changes by −2 meV when squeezed and by +3 meV when stretched, so its dE/d ln V is 0.12 eV and its dE/dP is −9.3 meV per GPa.", "The moments are too weak for a slope, at 0.040 μB per atom. From the squeezed cell to the stretched one, the integral of the spin density's size is 0.040, 0.040 and 0.040 μB per atom.", "A slope of under 1 eV in the volume is within the method's error, so even its sign is unsure.", "The remaining notes are on the crystal's structure and ground state.", "The magnetic order is undecided, since the lowest states are too close to rank with confidence."]}, "run_times": {"this_property": ["r²SCAN+rVV10 relaxation in a fixed cell, 11 runs (79 atoms, 60 k-points, spin-polarised): from 79 s (1 step) to 7.0 min (10 steps) on 16 vCPUs (AMD EPYC), summing to 52 min.", "r²SCAN+rVV10 single point with band energies, 3 runs (79 atoms, 60 k-points, bands at 38 k-points, spin-polarised): 82 to 95 s each on 16 vCPUs (AMD EPYC), summing to 4.5 min.", "Together these used 15 vCPU-hours."]}}